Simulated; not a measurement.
{"formula": "V3MnFe2", "space_group": "Cmmm", "property": "magnetic ground state among collinear orders", "method": {"name": "r²SCAN", "program": "dft", "known_error": "On metals of V to Ni other than oxides and halides in our tests, it told rightly whether a magnet has a net moment or is an antiferromagnet in 82 of 96, made strong magnets' net moments 14% too large on average, and gave moments to 13 of 22 that have no magnetic order. Its competing phases and elements may have used any of our builds. Put on one zero, their energies agreed within 0.13 meV per atom in nine of ten, but about one magnetic run in fifty ended in another state."}, "notes": ["The moments are spins alone, and a site's is that within a sphere whose radius is about 0.4 of its atom's shortest bond.", "A label such as V1 counts that element's sites, in the structure's order.", "The polarisation is averaged over about 0.1 eV.", "Moments that are too large can reverse the polarisation's sign, as they do in iron.", "r²SCAN puts the magnetic metals Cr, Fe and Co too low in energy beside many of their compounds, so one that has been made can seem unstable, most of all where that element is among its competing phases.", "In our tests r²SCAN made most magnetic metals' net moments too large, a few by over half. A weak moment can be several times too large, and even a large one may not be real.", "r²SCAN's large moments on V made several metals' volumes over 5% too large in our tests."], "caution": "Some of these results are doubtful; see the notes after them.", "structure": {"cell": {"a": 4.2, "b": 12.607, "c": 5.947}, "sites": [["V", "4k", 0, 0, 0.2519], ["V", "8n", 0, 0.3342, 0.2527], ["Mn", "4i", 0, 0.1674, 0], ["Fe", "2b", 0.5, 0, 0], ["Fe", "2c", 0.5, 0, 0.5], ["Fe", "4j", 0, 0.1661, 0.5]], "relaxed_in": "r²SCAN", "starting_structure": "a calculated one from the Alexandria database"}, "values": {"magnetic_order": "ferrimagnetic", "kind_of_order_is_decided_in_this_method": true, "net_moment_μB_per_formula_unit": 1.83, "magnetisation_T": 0.27, "site_moments_μB": {"V1": -1.69, "V2": -1.75, "Mn": 2.93, "Fe1": 2.69, "Fe2": 2.6, "Fe3": 2.67}, "spin_polarisation_at_fermi_level_percent": 51, "list_of_orders": [{"order": "the ground state's order (spins opposed in all of the Fe2–V2 pairs at 2.56 Å, all of the Fe3–V1 pairs at 2.56 Å, all of the Fe1–V2 pairs at 2.57 Å and all of the Fe3–V2 pairs at 2.58 Å)", "energy_meV_per_magnetic_atom": 0}, {"order": "spins opposed in all of the Fe2–V2 pairs at 2.56 Å, all of the Fe3–V1 pairs at 2.56 Å, none of the Fe1–V2 pairs at 2.57 Å and all of the Fe3–V2 pairs at 2.58 Å (0.6 to 2.6 μB on Fe)", "energy_meV_per_magnetic_atom": 62}, {"order": "spins opposed in none of the Fe2–V2 pairs at 2.56 Å, all of the Fe3–V1 pairs at 2.56 Å, all of the Fe1–V2 pairs at 2.57 Å and all of the Fe3–V2 pairs at 2.58 Å (0.5 to 2.6 μB on Fe)", "energy_meV_per_magnetic_atom": 65}]}, "ground_state": {"method": "r²SCAN", "program": "dft", "energy_above_hull_meV_per_atom": 28}, "notes_on_the_results": {"notes": ["By their coarse meshes of k-points, the list's energies can be several meV off.", "Spins are opposed in all of the Fe2–V2 pairs at 2.56 Å and in all of the Fe3–V1 pairs at 2.56 Å.", "This is the lowest state found from 74 collinear starts. The list's distances and energies, per V or Mn or Fe atom, are from rougher runs with fewer k-points, on the structure relaxed from parallel spins. Some spins of a parallel start turned over by themselves, so there is no relaxed parallel state to compare with. The list leaves out further states, from +67 up."]}}